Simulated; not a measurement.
{"formula": "Fr2AgCl5", "space_group": "I4mm", "property": "spin–orbit splittings at the band edges", "method": {"name": "r²SCAN with spin–orbit coupling", "program": "dft", "known_error": "In our tests on 11 semiconductors with no atom heavier than tellurium, r²SCAN's split-off energies were typically 5% under the measured ones (in Carrier and Wei, arXiv:cond-mat/0403409), while its gaps are usually too narrow, and its spin splittings have had only one test against measurement (Sakano et al., arXiv:1205.3005)."}, "notes": ["The bands, and so the gap, were made self-consistent with spin–orbit coupling, with no atom moved.", "Coordinates of k are in the reciprocal axes of the conventional cell.", "The remaining notes are on the crystal's structure and ground state.", "Nearly all the compounds of Fr from which the hull is built are copies of like elements' compounds, so a missing competing phase is likelier than usual."], "caution": "Some of these results are doubtful; see the notes after them.", "values": {"r²SCAN_gap_without_the_coupling_eV": 0.53, "r²SCAN_gap_with_the_coupling_eV": 0.51, "valence_top_at": "near k = (0.03, 0.03, 0)", "conduction_bottom_at": "zone-boundary point k = (0.5, 0.5, 0.5)", "valence_spin_splitting_meV": 7, "valence_spin_splitting_coefficient_α_eV_Å": 0.1, "conduction_spin_splitting_meV": 0}, "structure": {"cell": {"a": 7.25, "c": 10.21}, "sites": [["Fr", "4b", 0, 0.5, 0], ["Ag", "2a", 0, 0, 0.231], ["Cl", "2a", 0, 0, 0.9551], ["Cl", "8c", 0.2283, 0.2283, 0.2532]], "relaxed_in": "r²SCAN+rVV10", "starting_structure": "a guess, made by putting other elements into another crystal's structure, with its cell estimated from like compounds, by learned potentials and a fit to DFT's volumes"}, "ground_state": {"method": "r²SCAN+rVV10", "program": "dft", "energy_above_hull_meV_per_atom": 60, "magnetic_order": "none"}, "notes_on_the_results": {"notes": ["r²SCAN's gap with the coupling, 0.51 eV, is well under HSE06's with spin–orbit coupling, 1.01, which can make the spin splittings many times too large.", "Without the coupling, the valence edge at Γ has three levels within 289 meV. With it, the second pair of levels there lies 235 meV lower than the first, and the third 350 meV lower. The closest fit to one threefold level has a split-off energy of 142 meV. That doesn't count as a value, since unrelated levels can fit an energy so far under their spread by chance.", "Without the coupling, the conduction edge isn't a threefold level that lies clear of the other bands, so it gets no split-off energy.", "Spins at the valence edge: the band's two branches lie 7.3 meV apart. The edge lies 0.038 Å⁻¹ from Γ, where time reversal makes them meet, and 2.2 meV higher than the band there. Near Γ they part by 2αk, with a linear coefficient α of 0.10 eV Å across [0 0 1] and next to nothing along it. The spins circle round the point at right angles to k, in Rashba's pattern. Their component along any one axis makes up at most 50% of their squared length, with each direction of k weighted by its splitting squared. Rashba's pattern makes up 100% of the spins' squared length, with the same weights.", "Spins at the conduction edge: the band's two branches lie within 1 meV of each other. The edge is a valley away from the k-points at which time reversal makes them meet, so it has no linear coefficient.", "The remaining notes are on the crystal's structure and ground state.", "At its size, the gap in r²SCAN+rVV10 is typically 20 to 40% too narrow, by our tests, and can be under half the real one."]}, "run_times": {"this_property": ["r²SCAN single point, 2 runs (8 atoms): 27 s (75 k-points) and 29 s (5×5×5 k-mesh) on 4 vCPUs (Intel Xeon).", "r²SCAN single point with band energies, 2 runs (8 atoms, 5×5×5 k-mesh): 46 s (bands at 62 k-points) and 52 s (bands at 30 k-points) on 4 vCPUs (Intel Xeon).", "r²SCAN+SOC single point with band energies (8 atoms, 75 k-points, with a search for the band edges over many further k-points): 2.4 min on 16 vCPUs (Intel Xeon).", "Together these used 49 vCPU-minutes."]}}